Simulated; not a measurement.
{"formula": "Sc3Rh2Pd", "space_group": "P4/mmm", "property": "electric field gradients and quadrupole couplings", "method": {"name": "r²SCAN", "program": "dft", "known_error": "In our tests on 74 crystals, 83 quadrupole couplings of various elements lay typically 10% from the measured ones, and within 25% four times in five, though small ones can be far off."}, "notes": ["The gradients are for atoms at rest. Vzz is the tensor's principal value of largest size. A coupling is the size of eQVzz/h, for the isotope's tabulated quadrupole moment Q (Stone, IAEA, INDC(NDS)-0833, 2021). A site's number counts its element's sites in the structure's order."], "caution": "Some of these results are doubtful; see the notes after them.", "values": {"sites": {"Sc1": {"Vzz_1e21_V_per_m2": -0.91, "asymmetry": 0.0, "Vzz_axis": "along c", "isotope": "45Sc", "quadrupole_coupling_size_MHz": 4.84, "highest_NQR_line_MHz": 1.04}, "Sc2": {"Vzz_1e21_V_per_m2": -0.52, "asymmetry": 0.0, "Vzz_axis": "along c", "isotope": "45Sc", "quadrupole_coupling_size_MHz": 2.75, "highest_NQR_line_MHz": 0.589}, "Rh": {"Vzz_1e21_V_per_m2": 2.06, "asymmetry": 0.0}, "Pd": {"Vzz_1e21_V_per_m2": null}}}, "structure": {"cell": {"a": 3.197, "c": 9.973}, "sites": [["Sc", "1a", 0, 0, 0], ["Sc", "2g", 0, 0, 0.3269], ["Rh", "2h", 0.5, 0.5, 0.1655], ["Pd", "1d", 0.5, 0.5, 0.5]], "relaxed_in": "r²SCAN", "starting_structure": "a calculated one from the Alexandria database"}, "ground_state": {"method": "r²SCAN", "program": "dft", "energy_above_hull_meV_per_atom": 6, "magnetic_order": "none"}, "notes_on_the_results": {"notes": ["In 10²¹ V/m², Vzz comes out as +0.21 (asymmetry 0.00) at Pd. That isn't given as a value, since it changes much with the k-points.", "At Rh, a coarser mesh of k-points may change the gradient by up to a quarter, or by 0.04 × 10²¹ V/m² where it is small."]}, "run_times": {"this_property": ["r²SCAN single point with electric field gradients (6 atoms, 3,888 k-points): 11 s on 16 vCPUs (AMD EPYC).", "r²SCAN single point with electric field gradients (6 atoms, 1,800 k-points): 20 s on 4 vCPUs (AMD EPYC).", "Together these used 4.3 vCPU-minutes."]}}